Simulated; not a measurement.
{"formula": "NbVAl", "space_group": "Pnma", "property": "plasma frequency and Fermi velocity", "method": {"name": "r²SCAN", "program": "The DFT code and BoltzTraP2 26.3.1", "known_error": "In our tests on 28 metals, its plasma frequencies missed the measured ones by 13% in the median and were mostly too high, most of all in the magnets Fe and FeSn, at 1.7 and 2.6 times the measured."}, "notes": ["BoltzTraP2 interpolated the bands from 192 irreducible k-points. The sums over the Fermi surface are at 300 K, without spin–orbit coupling. The plasma frequency is Drude's, unscreened. All electrons are taken to have one mean free path λ, which isn't calculated. Correlations that make electrons heavier are left out.", "These are the figures of the magnetic order that is given, and can change much with that order.", "The remaining notes are on the crystal's structure and ground state.", "A non-collinear magnetic order, of which none was calculated, may be lower.", "r²SCAN can give a metal moments that are too large, or that the real one lacks, and can choose the wrong order."], "structure": {"cell": {"a": 5.459, "b": 4.469, "c": 7.839}, "sites": [["Nb", "4c", 0.0096, 0.25, 0.2397], ["V", "4c", 0.2065, 0.25, 0.9134], ["Al", "4c", 0.2125, 0.25, 0.5794]], "relaxed_in": "r²SCAN", "starting_structure": "a calculated one from the Open Quantum Materials Database"}, "values": {"plasma_frequency_eV": 2.29, "rms_fermi_velocity_1e5_m_per_s": 1.94, "resistivity_times_mean_free_path_1e-16_ohm_m2": 19.4, "lowest_plasma_frequency_eV": 2.1, "highest_plasma_frequency_eV": 2.61, "resistivity_times_mean_free_path_along_best_axis_1e-16_ohm_m2": 15.2, "resistivity_times_mean_free_path_along_worst_axis_1e-16_ohm_m2": 22.8}, "ground_state": {"method": "r²SCAN", "program": "dft", "energy_above_hull_meV_per_atom": 146, "magnetic_order": "antiferromagnetic"}, "notes_on_the_results": {"notes": ["The plasma frequency is 2.61 eV along b, 2.14 along c and 2.10 along a, with a root mean square of 2.29. On their own k-mesh, these sums have 0.85 states per eV and atom at the Fermi level.", "The resistivity times λ is 15.2 × 10⁻¹⁶ Ω m² along b, 22.4 along c and 22.8 along a, with a harmonic mean of 19.4.", "The remaining notes are on the crystal's structure and ground state.", "Against the structure on which the magnetic orders were first compared, the lowest one's relaxation shifts atoms by up to 0.08 Å."]}, "run_times": {"this_property": ["r²SCAN single point with band energies, 3 runs (12 atoms, 576 k-points, spin-polarised): from 22 s (bands at 192 k-points) to 73 s (bands at 84 k-points) on 16 vCPUs, summing to 2.2 min.", "BoltzTraP2, band interpolation and Boltzmann transport, 2 runs (12 atoms): 7 s (16 bands, 84 irreducible k-points) and 7 s (14 bands, 192 irreducible k-points) on 4 vCPUs (Intel Xeon).", "Together these used 36 vCPU-minutes."]}}